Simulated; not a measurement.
{"formula": "Y2Ir2Cu", "space_group": "C2/c", "property": "optical response and colour of a metal", "method": {"name": "r²SCAN", "program": "dft", "known_error": "In our tests on 21 metals, its reflectance near 633 nm missed the measured one by 4 percentage points in the median, but by 19 to 28 in copper, TiN and AuAl₂, and in an earlier test by 38 in VN."}, "notes": ["The spectrum is that of independent particles, without local fields or spin–orbit coupling. The free electrons' damping isn't calculated, but taken as 0.1 eV. The transitions between bands are smeared by 0.1 eV, and their lifetimes, which would smooth peaks and dips, are left out.", "A reflectance is a flat surface's at normal incidence, and the colour is that of its mirror reflection in daylight. They and ε are means over polarisations. The film is free-standing and has that mean ε, and the sunlight is AM1.5G. The sphere is far smaller than the wavelength, and a value for a range is a mean over photon energy.", "r²SCAN puts the filled d bands of Cu too high, so any transitions from them begin too low, in a true metal by some tenths of an eV.", "The lowest plasmon is taken as the first energy at which ε₁ rises through zero with an ε₂ under 2, or under 5 if that zero is sharp. The strongest peak of energy loss can lie far higher. Over 8 eV ε₁ often grazes zero, so the plasmon can be many eV wide, and another zero could have counted. Its energy hasn't been tested against measurement."], "caution": "The crystal's structure or ground state is in some doubt; see the notes after the results.", "values": {"unscreened_plasma_energy_of_free_electrons_eV": 2.94, "least_unscreened_plasma_energy_over_polarisations_eV": 2.5, "polarisation_of_plasmon_and_onset": "in the direction in which the crystal conducts best", "lowest_plasmon_eV": 13.35, "interband_onset_eV": null, "reflectance_percent": {"450 nm": 50, "550 nm": 51, "633 nm": 52, "650 nm": 52}, "permittivity_at_633_nm": {"ε1": 2.5, "ε2": 20}, "interband_ε2": {"0.5 eV": 60, "0.75 eV": 36, "1 eV": 32, "1.25 eV": 29, "1.5 eV": 24, "2 eV": 20, "3 eV": 14, "5 eV": 7.7}, "colour_CIELAB": {"L*": 77, "a*": 0, "b*": 2, "C*": 2}, "sunlight_absorbed_by_an_opaque_piece_percent": 45, "daylight_through_a_10_nm_film_percent": 24, "width_of_hyperbolic_range_eV": 0.0, "absorption_of_a_small_sphere_in_water_um2_per_um3": {"400 to 700 nm": 14, "700 to 1350 nm": 5.1}, "mean_interband_ε2_from_800_to_2500_nm": 33}, "structure": {"cell": {"a": 9.753, "b": 5.355, "c": 7.803, "beta": 106.3}, "sites": [["Y", "8f", 0.1464, 0.1482, 0.1491], ["Ir", "8f", 0.1337, 0.3554, 0.5107], ["Cu", "4e", 0, 0.6496, 0.25]], "relaxed_in": "r²SCAN", "starting_structure": "a calculated one from the Alexandria database"}, "ground_state": {"method": "r²SCAN", "program": "dft", "energy_above_hull_meV_per_atom": 34, "magnetic_order": "none"}, "notes_on_the_results": {"notes": ["The free electrons' plasma energy is 2.94 eV (3.3 along b, 3.0 at 43° from a and 2.5 at 27° from c). The plasmon is given for light polarised in the direction in which the crystal conducts best. That polarisation's ε₁ first rises through zero at 0.60 eV, but with an ε₂ of 38 that is too damped to count as a plasmon. The lowest zero that is sharp, or has little loss, is the plasmon at 13.35 eV.", "For light polarised in the direction in which the crystal conducts best, the ε₂ of the transitions between bands is already over 1 at 0.3 eV, the lowest energy that is looked at, so no onset is given. A clear window, in which it stays under 1 just above the plasmon, is looked for only where the plasmon lies under 5 eV.", "At 633 nm, by axis, ε is −2.6 + 22i at 30° from c, 4.4 + 19i at 47° from a and 5.6 + 19i along b. Depending on the polarisation, the reflectance runs from 49 to 57%, a contrast of 8 points.", "The absorption of a small sphere of it in water has no strong, clear peak between 0.5 and 5 eV, but rises to 67 μm² per μm³ by 5 eV. The sphere's plasmon needs ε₁ near −3.5 and a small ε₂.", "From 1.58 eV to 3.80 eV, ε₁ is negative for one polarisation and positive for another, and that is the widest of several such stretches. But to count as hyperbolic it has to be larger in size than ε₂ in both, and no such range is 0.05 eV wide. Within that stretch it comes nearest at 2.57 eV, where ε is −4.4 + 17i at 16° from c and 4.2 + 16i along b.", "The remaining notes are on the crystal's structure and ground state.", "The crystal lies 34 meV per atom above another structure of this formula, one from Alexandria in space group Immm."]}, "run_times": {"this_property": ["r²SCAN single point with independent-particle optics (10 atoms, 320 k-points, 160-point k-mesh for the optics, 173 bands, k·p interpolation between the k-points): 67 s on 16 vCPUs (Intel Xeon)."]}}